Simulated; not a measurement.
{"material": "Cu(001) on MoC(10−10) (tungsten carbide structure)", "family": "metal films on conducting carbides and nitrides", "design": {"metal": "Cu(001)", "substrate": "MoC(10-10)"}, "interface": "Cu(001) on MoC(10−10) (tungsten carbide structure)", "metal_structure": "fcc", "model": "A clean film on a clean face, at 0 K. It is strained to a common cell with at least six of its atoms to a layer, and never to a smaller one or a multiple of that, even where the two lattices match, so it usually meets the face at many different sites. The work of adhesion is the work to part them, or twice the metal's surface energy if that is less. The contact angle follows from it by the Young–Dupré equation.", "method": "r²SCAN+rVV10 with PAW at 450 eV, in the DFT code. The learned potential PET-MAD searched for the face's reconstruction and the film's placing, and DFT relaxed the lowest that it found, with the ceramic's lower half held and the film's outer layers rigid. There is no dipole correction. Each material's crystal and surface energy, and an insulator's band edges, were calculated once beforehand, and aren't among this design's timed runs.", "check_against_measurements": {"summary": "The work of adhesion was compared with published wetting, mostly read at second hand (Samsonov 1980, Xiao 1996, Nicholas 1998, Frage 2002, and others). Nearly all is of liquid drops, whose works were divided by 0.78, the median ratio of the liquids' measured tensions to the calculated surface energies. Only six pairs on these crystals were scored, too few for a verdict. Changes between Ag, Cu, Co and Ni on TiN were 0.89 J/m² off, against 1.68 for predicting none. The one change of substrate was 2.7 J/m² off, against a single doubtful angle for Co on ZrN, so the least change is supported only for a change of metal. On TiN and TiC, Ag, Cu, Co and Sn came out 0.5 to 1.2 J/m² too high. Pairs that reacted in the laboratory or were disputed were left out, though some are allowed here, such as Co on TiC. The angle was not scored, and the height is unchecked. Those six are all on the rock salt structure. Two that were found later, Cu on Mo₂C and Ag on Ti₂SnC, were missed by 0.1 and 0.2 J/m². The second was calculated to wet fully, so its value is just twice silver's surface energy. The other structures are unchecked, as are films of Sb, Bi and compounds.", "properties": {"work of adhesion": {"bar": "missed, with an error in a change of 1.30 J/m² where at most 0.45 was allowed, on 4 independent changes where 8 were needed", "least_change_taken_as_resolved": "1.5 J/m²"}}}, "work_of_adhesion_J_per_m2": 3.64, "work_to_part_J_per_m2": 3.64, "work_to_part_before_sides_relax_J_per_m2": 3.93, "work_to_part_by_PET_MAD_J_per_m2": 3.07, "given_back_as_sides_relax_J_per_m2": {"film": 0.05, "ceramic": 0.24}, "contact_angle_degrees": 37, "metal_surface_energy_J_per_m2": 2.02, "ceramic_surface_energy_mean_of_both_faces_J_per_m2": 3.73, "first_layer_above_highest_ceramic_atom_angstrom": 1.61, "first_layer_to_nearest_ceramic_atom": {"Cu–Mo": {"least_angstrom": 2.63, "mean_angstrom": 2.76, "film_atoms": 13, "film_atoms_near_the_least": 12, "near_means_within_angstrom": 0.35}, "Cu–C": {"least_angstrom": 1.92, "mean_angstrom": 2.09, "film_atoms": 13, "film_atoms_near_the_least": 11, "near_means_within_angstrom": 0.35}}, "in_the_top_angstrom_of_a_cell_of_the_bare_face": "1 C and 1 Mo", "area_angstrom2": 81.8, "film_principal_strains": [0.0122, -0.0195], "angle_as_laid_between_film_shortest_in_plane_bond_and_face_shortest_repeat_degrees": 38.8, "k_mesh": [3, 3, 1], "crystals": ["MoC is indexed in P-6m2, with a = 2.906 Å, c = 2.815 Å, as DFT relaxed it. It started from the Materials Project's entry mp-2305, which PET-MAD relaxed first."], "structure_relaxed_by_PET_MAD": {"cell_angstrom": [[-2.906, -8.445, 0.0], [8.718, -2.815, 0.0], [0.0, 0.0, 26.478]], "elements": ["Mo", "Mo", "Mo", "Mo", "Mo", "Mo", "Mo", "Mo", "Mo", "Mo", "C", "C", "C", "C", "C", "C", "C", "C", "C", "C", "Mo", "Mo", "Mo", "Mo", "Mo", "Mo", "Mo", "Mo", "Mo", "Mo", "C", "C", "C", "C", "C", "C", "C", "C", "C", "C", "Mo", "Mo", "Mo", "Mo", "Mo", "Mo", "Mo", "Mo", "Mo", "Mo", "C", "C", "C", "C", "C", "C", "C", "C", "C", "C", "Mo", "Mo", "Mo", "Mo", "Mo", "Mo", "Mo", "Mo", "Mo", "Mo", "C", "C", "C", "C", "C", "C", "C", "C", "C", "C", "Cu", "Cu", "Cu", "Cu", "Cu", "Cu", "Cu", "Cu", "Cu", "Cu", "Cu", "Cu", "Cu", "Cu", "Cu", "Cu", "Cu", "Cu", "Cu", "Cu", "Cu", "Cu", "Cu", "Cu", "Cu", "Cu", "Cu", "Cu", "Cu", "Cu", "Cu", "Cu", "Cu", "Cu", "Cu", "Cu", "Cu", "Cu", "Cu", "Cu", "Cu", "Cu", "Cu", "Cu", "Cu", "Cu", "Cu", "Cu", "Cu", "Cu", "Cu", "Cu"], "positions_angstrom": [[4.364, -7.036, 5.885], [1.458, -7.036, 5.885], [-1.448, -7.036, 5.885], [4.364, -4.221, 5.885], [1.458, -4.221, 5.885], [-1.448, -4.221, 5.885], [1.458, -9.851, 5.885], [1.458, -1.406, 5.885], [7.27, -4.221, 5.885], [4.364, -9.851, 5.885], [2.91, -5.629, 5.5], [0.004, -5.629, 5.5], [5.816, -8.444, 5.5], [2.91, -2.814, 5.5], [0.004, -2.814, 5.5], [5.816, -5.629, 5.5], [0.004, -8.444, 5.5], [-2.902, -8.444, 5.5], [5.816, -2.814, 5.5], [2.91, -8.444, 5.5], [5.812, -8.445, 8.004], [2.906, -8.445, 8.004], [0.0, -8.445, 8.004], [5.812, -5.63, 8.004], [2.906, -5.63, 8.004], [0.0, -5.63, 8.004], [5.812, -2.815, 8.004], [2.906, -2.815, 8.004], [0.0, -2.815, 8.004], [0.0, -0.0, 8.004], [4.359, -7.037, 8.832], [1.453, -7.037, 8.832], [-1.453, -7.037, 8.832], [4.359, -4.222, 8.832], [1.453, -4.222, 8.832], [-1.453, -4.222, 8.832], [4.359, -1.408, 8.832], [1.453, -1.408, 8.832], [7.265, -4.222, 8.832], [4.359, -9.852, 8.832], [4.355, -8.445, 10.505], [1.459, -8.446, 10.502], [-1.454, -8.448, 10.496], [4.357, -5.627, 10.52], [1.457, -5.626, 10.501], [-1.458, -5.628, 10.492], [4.362, -2.816, 10.524], [1.454, -2.815, 10.512], [7.26, -5.629, 10.517], [7.261, -2.819, 10.516], [2.914, -7.037, 11.348], [0.004, -7.04, 11.299], [5.799, -9.865, 11.326], [2.912, -4.221, 11.371], [0.003, -4.215, 11.332], [5.804, -7.04, 11.342], [2.908, -1.42, 11.342], [-0.005, -1.42, 11.356], [5.806, -4.228, 11.383], [2.905, -9.858, 11.358], [5.818, -8.45, 13.02], [2.901, -8.444, 13.052], [-0.002, -8.444, 13.002], [5.817, -5.63, 13.068], [2.901, -5.635, 13.058], [-0.01, -5.636, 12.993], [5.804, -2.814, 13.076], [2.9, -2.826, 13.07], [-0.002, -2.813, 13.061], [5.824, -11.257, 13.033], [4.372, -7.048, 13.816], [1.436, -7.039, 13.686], [-1.449, -7.038, 13.637], [4.355, -4.232, 13.916], [1.427, -4.251, 13.782], [7.263, -7.048, 13.702], [1.434, -9.847, 13.776], [1.469, -1.398, 13.774], [7.265, -4.21, 13.858], [4.364, -9.868, 13.795], [8.603, -11.805, 15.602], [10.151, -13.719, 15.498], [3.46, -9.391, 15.562], [4.956, -11.314, 15.536], [6.613, -13.223, 15.575], [8.148, -15.245, 15.548], [9.792, -17.134, 15.511], [3.021, -12.794, 15.498], [4.562, -14.777, 15.538], [6.181, -16.683, 15.629], [10.604, -10.203, 15.562], [2.52, -16.252, 15.582], [7.048, -9.794, 15.563], [8.826, -10.011, 17.374], [10.402, -11.963, 17.368], [3.674, -7.62, 17.374], [5.249, -9.585, 17.369], [6.808, -11.519, 17.384], [8.389, -13.496, 17.395], [9.951, -15.421, 17.357], [3.224, -11.102, 17.389], [4.794, -13.041, 17.366], [6.36, -14.967, 17.389], [7.952, -16.932, 17.394], [2.793, -14.538, 17.387], [4.341, -16.506, 17.374], [8.602, -11.739, 19.198], [10.167, -13.688, 19.198], [3.461, -9.358, 19.198], [5.026, -11.306, 19.198], [6.591, -13.255, 19.198], [8.155, -15.204, 19.198], [9.72, -17.153, 19.198], [3.014, -12.822, 19.198], [4.579, -14.771, 19.198], [6.144, -16.72, 19.198], [10.614, -10.224, 19.198], [2.567, -16.286, 19.198], [7.038, -9.791, 19.198], [8.826, -10.007, 20.978], [10.391, -11.956, 20.978], [3.685, -7.625, 20.978], [5.249, -9.574, 20.978], [6.814, -11.523, 20.978], [8.379, -13.472, 20.978], [9.944, -15.42, 20.978], [3.238, -11.09, 20.978], [4.802, -13.038, 20.978], [6.367, -14.987, 20.978], [7.932, -16.936, 20.978], [2.79, -14.554, 20.978], [4.355, -16.503, 20.978]]}, "structure_relaxed_by_DFT": {"cell_angstrom": [[-2.906, -8.445, 0.0], [8.718, -2.815, 0.0], [0.0, 0.0, 26.478]], "elements": ["Mo", "Mo", "Mo", "Mo", "Mo", "Mo", "Mo", "Mo", "Mo", "Mo", "C", "C", "C", "C", "C", "C", "C", "C", "C", "C", "Mo", "Mo", "Mo", "Mo", "Mo", "Mo", "Mo", "Mo", "Mo", "Mo", "C", "C", "C", "C", "C", "C", "C", "C", "C", "C", "Mo", "Mo", "Mo", "Mo", "Mo", "Mo", "Mo", "Mo", "Mo", "Mo", "C", "C", "C", "C", "C", "C", "C", "C", "C", "C", "Mo", "Mo", "Mo", "Mo", "Mo", "Mo", "Mo", "Mo", "Mo", "Mo", "C", "C", "C", "C", "C", "C", "C", "C", "C", "C", "Cu", "Cu", "Cu", "Cu", "Cu", "Cu", "Cu", "Cu", "Cu", "Cu", "Cu", "Cu", "Cu", "Cu", "Cu", "Cu", "Cu", "Cu", "Cu", "Cu", "Cu", "Cu", "Cu", "Cu", "Cu", "Cu", "Cu", "Cu", "Cu", "Cu", "Cu", "Cu", "Cu", "Cu", "Cu", "Cu", "Cu", "Cu", "Cu", "Cu", "Cu", "Cu", "Cu", "Cu", "Cu", "Cu", "Cu", "Cu", "Cu", "Cu", "Cu", "Cu"], "positions_angstrom": [[4.364, -7.036, 5.885], [1.458, -7.036, 5.885], [-1.448, -7.036, 5.885], [4.364, -4.221, 5.885], [1.458, -4.221, 5.885], [-1.448, -4.221, 5.885], [1.458, -9.851, 5.885], [1.458, -1.406, 5.885], [7.27, -4.221, 5.885], [4.364, -9.851, 5.885], [2.91, -5.629, 5.5], [0.004, -5.629, 5.5], [5.816, -8.444, 5.5], [2.91, -2.814, 5.5], [0.004, -2.814, 5.5], [5.816, -5.629, 5.5], [0.004, -8.444, 5.5], [-2.902, -8.444, 5.5], [5.816, -2.814, 5.5], [2.91, -8.444, 5.5], [5.812, -8.445, 8.004], [2.906, -8.445, 8.004], [0.0, -8.445, 8.004], [5.812, -5.63, 8.004], [2.906, -5.63, 8.004], [0.0, -5.63, 8.004], [5.812, -2.815, 8.004], [2.906, -2.815, 8.004], [0.0, -2.815, 8.004], [0.0, -0.0, 8.004], [4.359, -7.037, 8.832], [1.453, -7.037, 8.832], [-1.453, -7.037, 8.832], [4.359, -4.222, 8.832], [1.453, -4.222, 8.832], [-1.453, -4.222, 8.832], [4.359, -1.408, 8.832], [1.453, -1.408, 8.832], [7.265, -4.222, 8.832], [4.359, -9.852, 8.832], [4.357, -8.446, 10.519], [1.461, -8.447, 10.515], [-1.452, -8.449, 10.51], [4.36, -5.628, 10.534], [1.459, -5.627, 10.514], [-1.457, -5.629, 10.508], [4.364, -2.818, 10.537], [1.456, -2.815, 10.522], [7.261, -5.628, 10.529], [7.262, -2.819, 10.53], [2.912, -7.033, 11.354], [0.004, -7.037, 11.316], [5.807, -9.86, 11.339], [2.91, -4.217, 11.378], [0.002, -4.217, 11.34], [5.807, -7.036, 11.355], [2.91, -1.413, 11.35], [-0.001, -1.414, 11.361], [5.812, -4.225, 11.396], [2.91, -9.858, 11.369], [5.816, -8.455, 13.007], [2.908, -8.44, 13.032], [0.004, -8.44, 12.988], [5.812, -5.641, 13.067], [2.901, -5.633, 13.046], [-0.003, -5.634, 12.982], [5.817, -2.811, 13.079], [2.906, -2.812, 13.056], [0.0, -2.819, 13.038], [5.825, -11.261, 13.022], [4.37, -7.048, 13.795], [1.442, -7.038, 13.666], [-1.443, -7.033, 13.628], [4.352, -4.22, 13.908], [1.43, -4.246, 13.762], [7.267, -7.05, 13.692], [1.446, -9.836, 13.766], [1.477, -1.392, 13.755], [7.277, -4.222, 13.849], [4.375, -9.866, 13.784], [8.601, -11.829, 15.553], [10.152, -13.73, 15.459], [3.443, -9.394, 15.52], [4.938, -11.301, 15.499], [6.587, -13.209, 15.532], [8.145, -15.239, 15.512], [9.795, -17.119, 15.478], [3.021, -12.792, 15.479], [4.549, -14.77, 15.499], [6.169, -16.664, 15.588], [10.592, -10.193, 15.523], [2.509, -16.239, 15.543], [7.042, -9.79, 15.53], [8.82, -10.011, 17.328], [10.388, -11.963, 17.32], [3.664, -7.617, 17.327], [5.239, -9.576, 17.324], [6.801, -11.518, 17.339], [8.38, -13.494, 17.35], [9.945, -15.418, 17.322], [3.216, -11.093, 17.35], [4.785, -13.034, 17.324], [6.353, -14.958, 17.345], [7.944, -16.927, 17.349], [2.787, -14.538, 17.348], [4.336, -16.498, 17.33], [8.595, -11.737, 19.138], [10.16, -13.686, 19.138], [3.454, -9.355, 19.138], [5.019, -11.304, 19.138], [6.583, -13.252, 19.138], [8.148, -15.201, 19.138], [9.713, -17.15, 19.138], [3.007, -12.819, 19.138], [4.572, -14.768, 19.138], [6.136, -16.717, 19.138], [10.607, -10.221, 19.138], [2.56, -16.284, 19.138], [7.03, -9.788, 19.138], [8.819, -10.004, 20.918], [10.383, -11.953, 20.918], [3.677, -7.623, 20.918], [5.242, -9.571, 20.918], [6.807, -11.52, 20.918], [8.372, -13.469, 20.918], [9.936, -15.418, 20.918], [3.23, -11.087, 20.918], [4.795, -13.036, 20.918], [6.36, -14.985, 20.918], [7.924, -16.933, 20.918], [2.783, -14.552, 20.918], [4.348, -16.5, 20.918]]}, "notes_on_the_results": {"warnings": ["The ceramic's top, from which the height is taken, is at its highest C, and 0.25 Å above the bare face's. Of the atoms in its outer 1 Å, 6 of 10 C have risen by 0.11 to 0.25 Å. The rest have kept their heights within 0.1 Å."]}, "run_times": ["search of a film's placings with PET-MAD (132 atoms): 38 s on 16 vCPUs (Intel Xeon).", "r²SCAN+rVV10 relaxation of a slab, 5 runs (52 to 132 atoms): 43 to 400 s each on 16 vCPUs (AMD EPYC, Intel Xeon)."]}